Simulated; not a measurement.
{"formula": "NaAc2WO6", "space_group": "R-3", "property": "magnetic ground state among collinear orders", "method": {"name": "r²SCAN+U (U = 3 eV on W)", "program": "dft", "known_error": "On oxides and halides with a U in our tests, it told rightly whether a magnet has a net moment or is an antiferromagnet in 158 of 184, missed measured ordered moments by 0.3 μB on average, and gave an order to 10 of 11 that really have none."}, "notes": ["The moments are spins alone, and a site's is that within a sphere whose radius is about 0.4 of its atom's shortest bond. That holds only a third to three quarters of a 4d or 5d ion's spin.", "The values with spin–orbit coupling rest on a further run, with no atom moved and the spins started along c. All the others leave it out.", "The gap in r²SCAN+U may be too narrow, but a U on Mo or W can also open a gap in a crystal that is really a metal.", "The magnetic orders were compared without spin–orbit coupling, which is strong on W, and can change which is lowest.", "A U can give moments to a compound with one d electron that really has none, as it does the metal SrVO₃, and VO₂, whose ions really pair."], "caution": "Some of these results are doubtful; see the notes after them.", "values": {"magnetic_order": "ferromagnetic", "kind_of_order_is_decided_in_this_method": true, "net_moment_μB_per_formula_unit": 1.0, "magnetisation_T": 0.083, "site_moments_μB": {"W": 0.43}, "with_spin_orbit": {"sizes_of_spin_moments_μB": {"W": 0.41}, "net_spin_moment_μB_per_formula_unit": 0.95}, "without_it_on_the_same_k_points": {"sizes_of_spin_moments_μB": {"W": 0.43}, "net_spin_moment_μB_per_formula_unit": 1.0}, "list_of_orders": [{"order": "parallel spins", "energy_meV_per_magnetic_atom": 0}, {"order": "spins opposed in 1/3 of the W–W pairs at 5.71 Å and 1/3 at 5.97 Å", "energy_meV_per_magnetic_atom": 0.9}, {"order": "spins opposed in 1/3 of the W–W pairs at 5.71 Å and 2/3 at 5.97 Å", "energy_meV_per_magnetic_atom": 1.4}, {"order": "spins opposed in all of the W–W pairs at 5.71 Å and none at 5.97 Å", "energy_meV_per_magnetic_atom": 1.8}]}, "structure": {"cell": {"a": 5.966, "c": 13.671}, "sites": [["Na", "3a", 0, 0, 0], ["Ac", "6c", 0, 0, 0.2518], ["W", "3b", 0, 0, 0.5], ["O", "18f", 0.0285, 0.4295, 0.2458]], "relaxed_in": "r²SCAN+U (U = 3 eV on W)", "starting_structure": "a calculated one from the Alexandria database"}, "ground_state": {"method": "r²SCAN+U", "program": "dft", "energy_above_hull_meV_per_atom": 0}, "notes_on_the_results": {"notes": ["By their coarse meshes of k-points, the list's energies can be several meV off.", "The lowest calculated mixture of competing phases rests on the fitted energy of W, with which that metal's compounds are usually off by 0.1 eV for each of its atoms, and seldom by over 0.3. Alloys and other metal-rich compounds of W are left out in r²SCAN+U, and one of them might lower the mixture.", "This is the lowest state found from six collinear starts. The list's distances and energies, per W, are from rougher runs with fewer k-points, on the structure relaxed from parallel spins. With the full k-points, and relaxed only where that promised a gain, the best other state of short period (spins opposed in 1/3 of the pairs at 5.71 Å and 2/3 at 5.97 Å) lies 1.4 meV per W higher. An order that turns over less often, as with two layers up and two down, or unevenly, as with one spin in four, lies closer to parallel spins, at +1.0 meV per W with the full k-points, but isn't counted as the best other state. The list leaves out further states, from +1.9 up.", "The electrons with a U may settle in several states, and this is the lowest that a search found in this cell."]}}